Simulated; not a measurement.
{"formula": "Mg7Au", "space_group": "Fm-3m", "property": "optical response and colour of a metal", "method": {"name": "r²SCAN", "program": "dft", "known_error": "In our tests on 21 metals, its reflectance near 633 nm missed the measured one by 4 percentage points in the median, but by 19 to 28 in copper, TiN and AuAl₂, and in an earlier test by 38 in VN."}, "notes": ["The spectrum is that of independent particles, without local fields or spin–orbit coupling. The free electrons' damping isn't calculated, but taken as 0.1 eV. The transitions between bands are smeared by 0.1 eV, and their lifetimes, which would smooth peaks and dips, are left out.", "A reflectance is a flat surface's at normal incidence, and the colour is that of its mirror reflection in daylight. They and ε are means over polarisations. The film is free-standing and has that mean ε, and the sunlight is AM1.5G. The sphere is far smaller than the wavelength, and a value for a range is a mean over photon energy.", "The lowest plasmon is taken as the first energy at which ε₁ rises through zero with an ε₂ under 2, or under 5 if that zero is sharp. The strongest peak of energy loss can lie far higher. Over 8 eV ε₁ often grazes zero, so the plasmon can be many eV wide, and another zero could have counted. Its energy hasn't been tested against measurement."], "structure": {"cell": {"a": 8.716}, "sites": [["Mg", "4a", 0, 0, 0], ["Mg", "24d", 0, 0.25, 0.25], ["Au", "4b", 0.5, 0.5, 0.5]], "relaxed_in": "r²SCAN", "starting_structure": "a calculated one from the Alexandria database"}, "values": {"unscreened_plasma_energy_of_free_electrons_eV": 7.23, "lowest_plasmon_eV": 11.2, "interband_onset_eV": null, "reflectance_percent": {"450 nm": 87, "550 nm": 87, "633 nm": 87, "650 nm": 87}, "permittivity_at_633_nm": {"ε1": -29, "ε2": 12}, "interband_ε2": {"0.5 eV": 98, "0.75 eV": 93, "1 eV": 39, "1.25 eV": 31, "1.5 eV": 25, "2 eV": 11, "3 eV": 3.4, "5 eV": 1.4}, "plasmonic_quality_−ε1/ε2_at_633_nm": 2.4, "colour_CIELAB": {"L*": 95, "a*": 1, "b*": 0, "C*": 1}, "sunlight_absorbed_by_an_opaque_piece_percent": 13, "daylight_through_a_10_nm_film_percent": 24, "absorption_of_a_small_sphere_in_water_um2_per_um3": {"400 to 700 nm": 6.9, "700 to 1350 nm": 1.5}, "mean_interband_ε2_from_800_to_2500_nm": 55}, "ground_state": {"method": "r²SCAN", "program": "dft", "energy_above_hull_meV_per_atom": 103, "magnetic_order": "none"}, "notes_on_the_results": {"notes": ["With the transitions between bands, the lowest plasmon lies at 11.20 eV, where the mean ε₁ rises through zero and ε₂, with the free electrons' part, is 0.38.", "Up to 8 eV, the mean ε₂ of the transitions between bands has a local peak of 1.4 at 5.0 eV. It is already over 1 at 0.3 eV, the lowest energy that is looked at, so no onset is given. A clear window, in which it stays under 1 just above the plasmon, is looked for only where the plasmon lies under 5 eV.", "The absorption of a small sphere of it in water has no strong, clear peak between 0.5 and 5 eV, but rises to 360 μm² per μm³ by 5 eV. The sphere's plasmon needs ε₁ near −3.5 and a small ε₂."]}, "run_times": {"this_property": ["r²SCAN single point with independent-particle optics (8 atoms, 7×7×7 k-mesh, 97 bands, k·p interpolation between the k-points): 31 s on 4 vCPUs (AMD EPYC)."]}}